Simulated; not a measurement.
{"subject": "Segregation of Re to the coincidence interface of Mo(110) with Si-terminated 3C-SiC(111)", "series": ["Guests at the coincidence interface of Mo(110) with Si-terminated 3C-SiC(111), in which the guest changes", "Re at the interfaces of Mo (bcc), in which the other material or the faces that meet changes"], "method": "Plane-wave PAW r²SCAN, at a cutoff of 450 eV, with no spin–orbit coupling, zero-point energy or entropy. The periodic cell has 150 sites and one guest for every 0.84 nm² of the interface, 8.2 Å from its images. Its size is fixed, and its second interface, whose atoms are held, is 13.0 Å away across the Mo. The learned potential PET-MAD proposed forms at the interface from 26 starts. r²SCAN relaxed 7 of those forms, mostly the likeliest to be lowest. The perfect crystal, in a cell of 128 sites, was searched likewise. The starts had the guest both on sites and in holes, and an atom that it replaces goes to the perfect crystal. A guest beside a vacancy wasn't tried, and a large one may lie lower there. Nor was it tried on the sites of the SiC or inside that, where it may lie lower. Relaxations ran to 0.015 eV/Å, looser than the program's default, on 5 k-points with a Gaussian smearing of 0.25 eV. Each energy is a single point on 30 k-points, at a smearing of 0.15 eV, with a search for lower electronic states, extrapolated to no smearing. In those the program solves a few k-points and interpolates to the rest, which isn't its default, and the search's trials take a coarser mesh. The other cells' meshes are about as dense. The other methods are such single points on r²SCAN's lowest structures, scaled to their own volume of Mo: PBEsol (390 eV, lengths × 0.9932) and RPBE (390 eV, lengths × 1.008). Neighbours are an element's atoms up to 1.25 times as far as its nearest. A segregation energy is a form's energy less that of the guest's lowest form in the perfect crystal, so a negative one means that the interface binds it. Whether the guest would dissolve or precipitate isn't tested.", "known_errors": "In our tests on 6 cases at interfaces, twice the area moved the lowest segregation energy by 0.04 eV on average (8% of the mean size, and at most 0.11 eV), and the change in the work of separation by 0.07 eV on average (8% of the mean size, and at most 0.18 eV). Harder searches on other potentials found a form over 0.05 eV lower, in the bulk or at the interface, in none of 20 random cases, and on the faces in 4 of 20. None of those tests had a compound wire or SiO2. ", "lab_check": "Too few measurements could be compared to pass or fail our segregation energies at interfaces. Against the only one, a loosely measured enthalpy at Al's interface with Al₂O₃, r²SCAN bound the guest too weakly, by 57% of the measured size.", "clean_interface": {"method": "r²SCAN", "surface_cells_of_wire_and_partner": [6, 5], "angle_between_their_shortest_lattice_vectors_deg": 19.5, "wire_strain_percent": 0, "partner_principal_strains_percent": [2.3, 0.2], "wire_thickness_A": 13.0, "partner_thickness_A": 10.2, "wire_atoms_in_a_full_layer": 12, "wire_atoms_added_at_the_interface": -2, "wires_outer_layers": [{"atoms": 10, "spacing_from_the_partners_first_layer_A": 1.9}], "pairs_across_the_interface": {"Mo-C": {"shortest_A": 2.52, "within_2.76_A": {"pairs_per_nm2": 11.9, "mean_A": 2.53}}, "Mo-Si": {"shortest_A": 2.52, "within_3.18_A": {"pairs_per_nm2": 35.6, "mean_A": 2.62}}}, "work_of_separation_J_m2": 4.15, "parted_face": "The faces keep the interface's own arrangement or number of atoms, so they aren't both perfect.", "work_of_adhesion_against_a_perfect_face_J_m2": 3.71, "work_of_parting_one_layer_within_the_wire_J_m2": 5.89, "found_by": "learned potentials' searches over translations and the number of the wire's atoms, with the lowest forms relaxed in r²SCAN. The orientation and termination were chosen, and the interface was kept sharp."}, "in_the_perfect_crystal": [{"form": "in place of Mo", "r²SCAN": {"site_without_the_guest": {"neighbours": "14 Mo at a mean 2.91 Å", "Voronoi_volume_A3": 15.6}, "guest_to_neighbours_A": {"Mo": [2.72, 2.72, 2.72, 2.73, 2.73, 2.73, 2.73, 2.73, 3.14, 3.14, 3.14, 3.14, 3.14, 3.14]}, "guest_Voronoi_volume_A3": 15.6, "largest_move_of_the_host_A": 0.01, "guest_Bader_charge_e": -0.83, "guest_Hirshfeld_moment_muB": 0.0}, "PBEsol": {"guest_Hirshfeld_moment_muB": 0.0}, "RPBE": {"guest_Hirshfeld_moment_muB": 0.0}}], "at_the_interface": [{"form": "in place of Mo, 3.2 Å from the plane", "such_places_per_nm2": 2.37, "r²SCAN": {"site_without_the_guest": {"neighbours": "13 Mo at a mean 2.89 Å", "Voronoi_volume_A3": 15.9}, "guest_to_neighbours_A": {"Mo": [2.6, 2.65, 2.66, 2.74, 2.74, 2.76, 2.78, 2.88, 3.07, 3.1, 3.14, 3.17, 3.2]}, "guest_Voronoi_volume_A3": 15.7, "largest_move_of_the_host_A": 0.03, "guest_Bader_charge_e": -0.8, "guest_Hirshfeld_moment_muB": 0.0, "segregation_energy_eV": -0.2}, "PBEsol": {"guest_Hirshfeld_moment_muB": 0.0}, "RPBE": {"guest_Hirshfeld_moment_muB": 0.0}}, {"form": "in place of Mo, 3.2 Å from the plane (the tightest site)", "such_places_per_nm2": 2.37, "r²SCAN": {"site_without_the_guest": {"neighbours": "13 Mo at a mean 2.90 Å", "Voronoi_volume_A3": 15.9}, "guest_to_neighbours_A": {"Mo": [2.62, 2.65, 2.66, 2.68, 2.74, 2.74, 2.79, 2.95, 2.98, 3.11, 3.17, 3.18, 3.21]}, "guest_Voronoi_volume_A3": 15.7, "largest_move_of_the_host_A": 0.03, "guest_Bader_charge_e": -0.78, "guest_Hirshfeld_moment_muB": 0.0, "segregation_energy_eV": -0.2}}, {"form": "in place of Mo, 3.2 Å from the plane", "such_places_per_nm2": 2.37, "r²SCAN": {"site_without_the_guest": {"neighbours": "7 Mo at a mean 2.69 Å", "Voronoi_volume_A3": 16.3}, "guest_to_neighbours_A": {"Mo": [2.46, 2.65, 2.66, 2.68, 2.69, 2.76, 2.76, 3.06]}, "guest_Voronoi_volume_A3": 16.0, "largest_move_of_the_host_A": 0.05, "guest_Bader_charge_e": -0.76, "guest_Hirshfeld_moment_muB": 0.0, "segregation_energy_eV": -0.19}}, {"form": "in place of Mo, 3.1 Å from the plane", "such_places_per_nm2": 2.37, "r²SCAN": {"site_without_the_guest": {"neighbours": "13 Mo at a mean 2.90 Å", "Voronoi_volume_A3": 16.0}, "guest_to_neighbours_A": {"Mo": [2.61, 2.67, 2.68, 2.72, 2.76, 2.78, 2.84, 2.89, 2.97, 2.99, 3.14, 3.19, 3.2]}, "guest_Voronoi_volume_A3": 15.8, "largest_move_of_the_host_A": 0.05, "guest_Bader_charge_e": -0.79, "guest_Hirshfeld_moment_muB": 0.0, "segregation_energy_eV": -0.18}}, {"form": "in place of Mo, 3.2 Å from the plane", "such_places_per_nm2": 2.37, "r²SCAN": {"site_without_the_guest": {"neighbours": "7 Mo at a mean 2.70 Å", "Voronoi_volume_A3": 16.1}, "guest_to_neighbours_A": {"Mo": [2.47, 2.64, 2.7, 2.71, 2.73, 2.74, 2.83, 3.08]}, "guest_Voronoi_volume_A3": 15.9, "largest_move_of_the_host_A": 0.02, "guest_Bader_charge_e": -0.74, "guest_Hirshfeld_moment_muB": 0.0, "segregation_energy_eV": -0.17}}, {"form": "in place of Mo, 3.2 Å from the plane", "such_places_per_nm2": 2.37, "r²SCAN": {"site_without_the_guest": {"neighbours": "9 Mo at a mean 2.78 Å", "Voronoi_volume_A3": 16.0}, "guest_to_neighbours_A": {"Mo": [2.5, 2.7, 2.7, 2.74, 2.74, 2.76, 2.78, 2.99, 2.99, 3.11]}, "guest_Voronoi_volume_A3": 15.8, "largest_move_of_the_host_A": 0.04, "guest_Bader_charge_e": -0.76, "guest_Hirshfeld_moment_muB": 0.0, "segregation_energy_eV": -0.12}}, {"form": "in place of Mo, 0.9 Å from the plane (the roomiest site)", "such_places_per_nm2": 2.37, "r²SCAN": {"site_without_the_guest": {"neighbours": "1 C at a mean 2.52 Å, 3 Si at a mean 2.62 Å and 8 Mo at a mean 3.00 Å", "Voronoi_volume_A3": 16.7}, "guest_to_neighbours_A": {"C": [2.5], "Si": [2.53, 2.6, 2.6], "Mo": [2.61, 2.65, 2.94, 3.04, 3.04, 3.14, 3.23, 3.24]}, "guest_Voronoi_volume_A3": 16.3, "largest_move_of_the_host_A": 0.05, "guest_Bader_charge_e": -0.49, "guest_Hirshfeld_moment_muB": 0.0, "segregation_energy_eV": 0.25}}], "lowest_form": {"segregation_energy_eV": {"r²SCAN": -0.2, "PBEsol": -0.21, "RPBE": -0.2}, "agreement": "The methods agree on the sign. In r²SCAN, PBEsol and RPBE the interface binds the guest. They span 0.01 eV, or 5% of the largest."}, "cohesion": {"method": "The cell is parted between its two materials by 13 Å of vacuum, with a dipole correction, and relaxed. The change in the work of separation is the guest's energy on the faces less that in its lowest form at the interface (Rice and Wang's measure), so a positive one strengthens it and a negative one embrittles it. This is ideal brittle parting, with no plasticity, and it matters only as far as the guest gathers there. r²SCAN relaxed 6 of the potential's forms on the faces. Some places that would also draw an added Mo atom out of the perfect crystal aren't counted for an added guest. The two materials stay joined at the cell's second interface.", "lab_check": "This sort missed its lab check, of the sign of a guest's effect on adhesion. With the guest in the lowest form that counted on either face, r²SCAN (in some cases r²SCAN+rVV10) had the right sign in 12 of 13 cases where it lowers a measured adhesion, and in 6 of 11 where it raises one (3 of 11 before we found values on oxides' faces unsound, and stopped counting them). With the guest kept on the wire's face those were 9 of 13 and 9 of 11. Most of the measurements are loose, and a bare face can be far more reactive than a real one.", "doubts": ["Some of these results are doubtful; see the notes after them."], "with_the_guest_on_the_face_of_the_wire": {"form": "in place of Mo, 2.2 Å beneath the outermost plane of the face of Mo", "r²SCAN": {"site_without_the_guest": {"neighbours": "12 Mo at a mean 2.90 Å", "Voronoi_volume_A3": 18.4}, "guest_to_neighbours_A": {"Mo": [2.62, 2.68, 2.69, 2.71, 2.72, 2.73, 2.74, 3.12, 3.12, 3.14, 3.14, 3.15]}, "guest_Voronoi_volume_A3": 17.9, "largest_move_of_the_host_A": 0.05, "guest_Bader_charge_e": -0.78, "guest_Hirshfeld_moment_muB": 0.0, "change_in_work_function_eV": 0.01, "segregation_energy_eV": -0.15}, "PBEsol": {"guest_Hirshfeld_moment_muB": 0.0}, "RPBE": {"guest_Hirshfeld_moment_muB": 0.0}, "change_in_work_of_separation_eV_per_guest": {"r²SCAN": 0.05, "PBEsol": 0.08, "RPBE": 0.06}, "at_this_coverage": {"r²SCAN": {"J_m2": 0.01, "percent_of_the_clean_work": 0.2}}, "agreement": "In PBEsol and RPBE it raises the work of separation of the interface. In r²SCAN the value is within 0.05 eV of zero. They span 0.03 eV, or 38% of the largest."}, "with_the_guest_on_the_face_of_the_other_material": {"form": "added, 1.5 Å beyond the outermost plane of the face of SiC", "r²SCAN": {"guest_to_neighbours_A": {"C": [2.22], "Si": [2.33, 2.33, 2.33]}, "largest_move_of_the_host_A": 0.13, "guest_Bader_charge_e": -0.8, "guest_Hirshfeld_moment_muB": 0.13, "change_in_work_function_eV": -0.89, "segregation_energy_eV": 1.83}, "PBEsol": {"guest_Hirshfeld_moment_muB": 0.2}, "RPBE": {"guest_Hirshfeld_moment_muB": 0.15}, "change_in_work_of_separation_eV_per_guest": {"r²SCAN": 2.04, "PBEsol": 1.95, "RPBE": 1.72}, "at_this_coverage": {"r²SCAN": {"J_m2": 0.39, "percent_of_the_clean_work": 9.4}}, "agreement": "The methods agree on the sign. In r²SCAN, PBEsol and RPBE it raises the work of this parting, which isn't the easiest. They span 0.32 eV, or 16% of the largest."}, "notes_on_the_results": {"doubts": ["In r²SCAN, PBEsol and RPBE, on the faces, the cell without the guest is magnetic, and the guest can change its moments."]}}, "structure": {"about": "The lowest form at the interface, relaxed in r²SCAN, in Å, from the guest outwards. The interface is normal to z.", "cell": [[-2.729, 7.718, 0.0], [-10.914, 0.0, 0.0], [0.109, -0.55, 23.147]], "atoms": "Re 0.00 0.00 0.00; Mo 1.36 0.17 2.20; Mo 0.82 -2.52 -0.03; Mo -2.66 -0.02 0.00; Mo 0.92 1.26 -2.25; Mo -0.83 2.61 0.00; Mo -0.92 -1.29 -2.26; Mo 2.78 -0.03 0.00; Mo -1.22 -1.39 2.20; Mo -1.45 1.58 2.19; Mo 1.89 2.46 -0.02; Mo -1.78 1.26 -2.26; Mo 1.82 -1.29 -2.25; Mo -1.88 -2.60 0.01; Mo 1.61 -3.11 2.22; Mo 1.28 3.27 2.22; Mo -3.55 2.48 -0.02; Si 0.50 -1.43 4.10; Mo 3.57 -2.60 0.01; Si 0.46 1.67 4.10; Mo 0.01 3.84 -2.25; Mo -3.63 -1.29 -2.26; Mo 0.02 -0.01 -4.49; Mo 3.67 1.27 -2.26; Mo -4.07 0.17 2.21; Si -2.26 0.11 4.11; Mo 3.98 1.59 2.19; C 1.40 0.12 4.72; Mo 4.22 -1.39 2.21; C -1.32 -1.42 4.73; C -1.34 1.66 4.73; Si 3.20 0.11 4.11; Mo -4.53 1.27 -2.25; Mo -0.89 2.57 -4.46; Mo 4.54 -1.29 -2.26; Mo -2.72 3.86 -2.26; Mo 2.73 3.85 -2.26; Mo 0.92 -2.59 -4.46; Mo -2.72 -0.01 -4.48; Mo 2.74 -0.01 -4.48; Mo -3.84 -3.09 2.22; Mo 5.46 -0.01 0.00; Mo 1.84 2.56 -4.48; Mo -1.82 -2.59 -4.48; Si -2.22 -2.96 4.15; Si -2.25 3.20 4.10; Mo -4.19 3.26 2.22; C 1.41 -2.97 4.74; C 1.40 3.21 4.75; Si 3.23 -2.96 4.15; Si 3.21 3.21 4.10; C -4.06 0.12 4.73; Mo -3.61 2.55 -4.48; Mo 3.64 -2.58 -4.47; C 4.14 -1.42 4.73; C 4.12 1.66 4.73; Si -4.96 -1.43 4.10; Si -5.00 1.67 4.10; Si 1.41 0.12 6.62; Mo 6.28 -2.54 -0.03; Mo -6.29 2.62 0.00; Mo -0.88 -1.30 -6.69; Mo 0.91 1.28 -6.70; Mo 4.56 2.57 -4.46; Si -1.31 -1.42 6.63; C -4.05 -2.97 4.74; Si -1.32 1.66 6.62; C -4.05 3.20 4.75; Mo -5.44 3.84 -2.26; Mo 5.47 -0.01 -4.49; Mo -1.82 1.26 -6.74; Mo 1.85 -1.29 -6.73; C -0.40 0.12 7.23; Si 1.41 -2.97 6.63; Si 1.42 3.20 6.63; Mo 0.03 3.85 -6.69; C 2.33 -1.42 7.23; Mo -3.60 -1.29 -6.73; Mo 3.63 1.26 -6.74; Si -4.05 0.12 6.62; C 2.33 1.65 7.22; C -0.40 -2.96 7.22; C -0.39 3.20 7.23; Si 4.14 -1.42 6.63; Si 4.14 1.66 6.62; C -3.13 -1.42 7.23; C -3.13 1.65 7.23; Mo 2.72 3.83 -6.69; Mo -2.73 3.83 -6.69; Mo -4.55 1.28 -6.70; Mo 6.38 -2.59 -4.46; Mo 4.58 -1.30 -6.69; Si -4.04 -2.97 6.63; Si -4.04 3.20 6.63; C 5.06 0.12 7.23; Mo 0.04 -0.02 -8.92; Si -0.39 0.13 9.15; Mo -0.97 2.56 -8.86; Mo -2.73 -0.02 -8.87; Mo 2.73 -0.02 -8.87; Mo 0.99 -2.58 -8.87; C 5.06 -2.96 7.22; Mo -5.43 3.85 -6.68; Mo -1.70 -2.57 -8.94; Mo 1.73 2.57 -8.97; Si 2.33 -1.42 9.14; Si 2.34 1.66 9.13; Si -0.39 -2.96 9.13; Si -0.39 3.20 9.13; Si -3.12 -1.42 9.14; Si -3.12 1.66 9.13; C -5.85 3.20 7.23; C 0.51 -1.41 9.76; C 0.54 1.66 9.75; C -2.21 0.11 9.76; Mo 3.76 -2.57 -8.94; Mo -3.72 2.57 -8.97; Mo 4.49 2.56 -8.86; Mo -4.47 -2.58 -8.87; C 3.25 0.11 9.76; C -2.19 -2.96 9.73; C -2.21 3.20 9.70; Si 5.06 0.13 9.15; Mo 5.49 -0.02 -8.92; C 3.27 -2.96 9.73; C 3.25 3.20 9.70; Si 5.07 -2.96 9.13; C -1.41 -0.87 -10.76; C 1.36 0.68 -10.79; C -4.94 -1.41 9.76; C -4.92 1.66 9.75; C -1.39 2.24 -10.98; Si -5.85 3.20 9.13; C 1.34 -2.44 -11.01; Si 0.43 -0.89 -11.47; C 4.05 -0.87 -10.76; C -4.10 0.68 -10.79; C 1.36 3.78 -10.89; Si 0.41 2.24 -11.48; Si -2.30 0.68 -11.48; C 4.07 2.24 -10.98; Si 3.16 0.68 -11.48; C -4.12 -2.44 -11.01; Si -2.33 -2.43 -11.53; Si 3.12 -2.43 -11.53; C -4.09 3.78 -10.89; Si -2.30 3.76 -11.54; Si 3.16 3.76 -11.54; Si -5.02 -0.89 -11.47; Si -5.04 2.24 -11.48"}, "run_times": ["relaxations with the learned potential PET-MAD, which propose the guest's sites, 3 runs (128 to 150 atoms): 66 to 127 s each on 16 vCPUs (AMD EPYC, Intel Xeon).", "r²SCAN relaxation, 13 runs (128 to 150 atoms): 177 to 938 s each on 8 vCPUs (AMD EPYC, Intel Xeon).", "r²SCAN single point, with a search for lower electronic states, in the DFT code, 2 runs (128 to 150 atoms): 340 to 692 s each on 16 vCPUs (AMD EPYC).", "r²SCAN single point, with a search for lower electronic states, in the DFT code, 3 runs (128 to 150 atoms): 40 to 99 s each on one H200.", "PBEsol stresses of the perfect crystal, for its lattice, in the DFT code (1 atoms): 5 s on 16 vCPUs (AMD EPYC).", "PBEsol single point, with a search for lower electronic states, in the DFT code (128 atoms): 383 s on 16 vCPUs (Intel Xeon).", "PBEsol single point, with a search for lower electronic states, in the DFT code, 3 runs (128 to 150 atoms): 18 to 75 s each on one H200.", "RPBE stresses of the perfect crystal, for its lattice, in the DFT code (1 atoms): 4 s on 16 vCPUs (AMD EPYC).", "RPBE single point, with a search for lower electronic states, in the DFT code (128 atoms): 203 s on 16 vCPUs (AMD EPYC).", "RPBE single point, with a search for lower electronic states, in the DFT code, 3 runs (128 to 150 atoms): 19 to 63 s each on one H200.", "r²SCAN single point, with a search for lower electronic states, in the DFT code, 15 runs (150 to 151 atoms): 33 to 160 s each on one H100.", "PBEsol single point, with a search for lower electronic states, in the DFT code, 4 runs (150 to 151 atoms): 20 to 58 s each on one H100.", "RPBE single point, with a search for lower electronic states, in the DFT code, 4 runs (150 to 151 atoms): 28 to 71 s each on one H100.", "r²SCAN relaxation, 2 runs (150 atoms): 17 to 28 s each on one H200.", "r²SCAN relaxation, 11 runs (150 to 151 atoms): 18 to 37 s each on one H100."]}